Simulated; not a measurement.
{"formula": "Gd2SnAt2", "space_group": "P-3m1", "property": "refractive index and optical absorption", "method": {"name": "r²SCAN+rVV10 by independent particles, moved to HSE06's gap, without excitons, local fields, phonons or spin–orbit coupling", "program": "dft", "known_error": "In our test on PbTe, whose gap spin–orbit coupling nearly closes, this method falsely made it a solar cell of 28% efficiency."}, "notes": ["Spin–orbit coupling, which is left out, may change the gap and this spectrum.", "The remaining notes are on the crystal's structure and ground state.", "Nearly all the compounds of At from which the hull is built are copies of like elements' compounds, so a missing competing phase is likelier than usual.", "Spin–orbit coupling, left out unless a result names it, is strong in At. In our r²SCAN tests it raised four astatides' formation energies by 0.2 eV per At atom, lowered KAtF₄'s by as much, and narrowed the astatides' gaps by up to 0.9 eV.", "With spin–orbit coupling a gap in r²SCAN+rVV10 is usually too narrow, so it needn't be nearer the real one than the gap without.", "r²SCAN+rVV10 can choose the wrong magnetic order, or give one to a crystal that really has none."], "caution": "Some of these results are doubtful; see the notes after them.", "values": {"refractive_index_at_long_wavelengths": 3.75, "electronic_permittivity": 14.1, "refractive_index_at_589_nm": 2.53, "refractive_index_at_589_nm_by_polarisation": {"across c": 1.99, "along c": 3.37}, "birefringence_at_long_wavelengths": 1.06, "birefringence_at_589_nm": 1.388, "abbe_number": null, "onset_of_direct_absorption_at_1_per_μm_eV": 0.68, "onset_above_band_gap_eV": 0.42, "onset_of_direct_absorption_at_10_per_μm_eV": 0.77, "direct_absorption_at_589_nm_per_μm": 21, "efficiency_of_an_ideal_solar_cell_0.5_μm_thick_by_direct_absorption_percent": 2.9}, "structure": {"cell": {"a": 4.437, "c": 10.978}, "sites": [["Gd", "2d", "1/3", "2/3", 0.1544], ["Sn", "1a", 0, 0, 0], ["At", "2d", "1/3", "2/3", 0.6587]], "relaxed_in": "r²SCAN+rVV10", "starting_structure": "a guess, made by putting other elements into another crystal's structure, with its cell estimated from like compounds, by learned potentials and a fit to DFT's volumes"}, "ground_state": {"method": "r²SCAN+rVV10", "program": "dft", "energy_above_hull_meV_per_atom": 0, "magnetic_order": "antiferromagnetic"}, "notes_on_the_results": {"notes": ["Spin–orbit coupling takes much of r²SCAN+rVV10's gap, so this spectrum, which lacks it, may be far from the real one.", "Every transition is moved up by 0.10 eV, which makes the least direct gap 0.29 eV, as in HSE06. The band gap in HSE06 is 0.26 eV, and without phonons nothing is absorbed between the two.", "The transition across r²SCAN+rVV10's least direct gap is forbidden or nearly so: its Kane energy 2|p|²/m is under 0.01 eV. The first transition at that point whose mean Kane energy is 1 eV or more lies 0.41 eV higher.", "Direct absorption that is under 1 per μm, but can still matter in a thick piece, begins at the least direct gap of 0.29 eV.", "Some polarisation reaches 1 per μm at 0.66 eV, and at 1.25 eV all of them do, a spread of 0.58 eV. By axis, it is first reached at 0.68 eV across c and 1.25 eV along c.", "Up to 7 eV, the mean ε₂, smoothed by 0.1 eV, has peaks of 14 at 0.9 eV, 7.3 at 4.4 eV and 8.6 at 5.6 eV.", "Light of 589 nm lies above the direct gap, so the index there is the real part of a complex one, which we haven't tested and which can change fast with the wavelength. The mean index rises by 0.0216 from 656 to 486 nm, for an Abbe number of 70.9, which doesn't count, since the crystal absorbs at or near those wavelengths.", "Sunlight (AM1.5G) offers 69.0 mA/cm² above the band gap of 0.26 eV, of which a film 500 nm thick on a mirror, with no reflection at its front, absorbs 62.6. With only the radiative loss of a perfect absorber with that gap, a film's efficiency would be 2.9%.", "In a magnet one shift for all transitions is crude, and those within an ion's own shell, which colour many such crystals, are missing. Its magnetic order, with its orbitals, has less symmetry than the given structure, and so adds to any difference between polarisations. Domains, or warmth, would average that part out. Local fields would lower the index and the absorption most for light polarised perpendicular to its layers. In our tests on four layered semiconductors, that index less the one within the layers was 0.2 to 0.6 too high, so a large birefringence may be half the real one, and a small one many times too small or of the wrong sign. With At, spin–orbit coupling could lower the edge by anything from almost nothing to about 1.2 eV, and no value from this spectrum is corrected for that. If p, d or f levels of At form a band edge, spin–orbit coupling mixes them, which can brighten a weak or forbidden transition, though not one that parity forbids, and can shrink the spread between polarisations. r²SCAN+rVV10 misplaces the f levels of Gd, so the transitions from or to them are unreliable.", "The order of its spins splits polarisations that the given structure makes alike, so the spread of the onsets is unsure, and the birefringence may owe something to that order.", "The onsets share the error of HSE06's gap. In our tests on 27 semiconductors to which it gave under 1 eV, HSE06 missed the measured gap by 0.2 eV on average.", "The remaining notes are on the crystal's structure and ground state.", "In r²SCAN+rVV10, a gap as narrow as this crystal's is often half the real one, or less."]}, "run_times": {"this_property": ["HSE06 single point with band energies, 4 runs (10 atoms, 30 k-points, spin-polarised): from 2.6 min to 4.8 min (both of those: bands at 9 k-points) on 16 vCPUs (Intel Xeon), summing to 14 min.", "PBEsol+U single point, 2 runs (10 atoms, 8 k-points, spin-polarised): 15 to 35 s each on 4 vCPUs (Intel Xeon).", "PBEsol+U search for the lowest filling of the orbitals (10 atoms, 8 k-points, spin-polarised, light settings): 74 s on 4 vCPUs (Intel Xeon).", "r²SCAN+rVV10 single point with independent-particle optics, 2 runs (10 atoms, 288 k-points, spin-polarised): 2.0 min (1 k-point for the optics, 63 empty bands) and 93 min (112 empty bands, k·p interpolation between the k-points) on 16 vCPUs (Intel Xeon).", "Together these used 29 vCPU-hours."]}}